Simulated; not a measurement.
{"title": "Later ligand exchange, on hydroxylated α-Al₂O₃(0001), with 15.3 bridging OH per nm²: first Zr(NEtMe)₄ binds at O–H and loses NEtMe as HNEtMe; and in this step the grafted group loses NEtMe as HNEtMe to another O–H", "sort": "later ligand exchange", "process": "Steps of this sort occur in a precursor's half-cycle of atomic layer deposition. These molecules and this surface are one of many combinations that were calculated for comparison, and need not be a working process.", "equation": "O–H* + O–Zr(NEtMe)₃* → (O)₂Zr(NEtMe)₂* + HNEtMe", "notation": "A star marks what is bound to the surface. The atoms before a grafted atom count the surface's hydrogens that its ligands have taken, and it may be bonded to more. NEtMe is ethylmethylamido.", "surface": "hydroxylated α-Al₂O₃(0001), with 15.3 bridging OH per nm², carrying the product of O–H* + Zr(NEtMe)₄ → O–Zr(NEtMe)₃* + HNEtMe. Its Zr atom is bonded to one O and two OH of the face's own", "molecules": ["Zr(NEtMe)₄, tetrakis(ethylmethylamido)zirconium (TEMAZ)", "HNEtMe, ethylmethylamine"], "series": [{"series": "on several surfaces: first Zr(NEtMe)₄ binds at X–H and loses NEtMe as HNEtMe; and in this step the grafted group loses NEtMe as HNEtMe to another X–H", "what_changes": "the surface", "here": "hydroxylated α-Al₂O₃(0001), with 15.3 bridging OH per nm²"}, {"series": "on hydroxylated α-Al₂O₃(0001), with 15.3 bridging OH per nm²: first M(NEtMe)₄ binds at O–H and loses NEtMe as HNEtMe; and in this step the grafted group loses NEtMe as HNEtMe to another O–H", "what_changes": "the central atom M", "here": "Zr"}, {"series": "on hydroxylated α-Al₂O₃(0001), with 15.3 bridging OH per nm²: first ZrL₄ binds at O–H and loses L as HL; and in this step the grafted group loses L as HL to another O–H", "what_changes": "the ligand L", "here": "NEtMe"}, {"series": "on hydroxylated α-Al₂O₃(0001), with 15.3 bridging OH per nm²: Zr(NEtMe)₄ loses one NEtMe after another, the first as it arrives from the gas", "what_changes": "the number of ligands already lost", "here": 1}], "method": {"slab": "The slab was cut from the bulk crystal, with 4 Al–O₃–Al layers, of which the lowest is held. Each outer Al was replaced by three H. Its back is bare and relaxed. The cell has r²SCAN+rVV10's own lattice constants. For this record DFT relaxed all but the 35 held atoms of the slab's 190 (Al₄₉ZrC₉H₄₄N₃O₈₄), in a periodic cell of 12.58 by 12.58 Å at 120° (1.37 nm²) that is 25 Å high. Any DFT that went into making the slab beforehand, as for its lattice constants, was done in our DFT code, another plane-wave PAW code.", "dft": "Plane-wave PAW DFT in VASP 6.6.1, with a cutoff of 500 eV, the Γ point alone, Gaussian smearing of 0.01 eV and a dipole correction. Each gas is one molecule in a box, at the same cutoff. The PAW datasets are VASP's Al, C_GW_new, H_GW, N_GW_new, O_GW_new and Zr_sv_GW, whose projectors are applied in real space on slabs. Structures were converged on r²SCAN+rVV10's own forces, to 0.03 eV/Å unless a doubt says otherwise, by our optimiser, in which a learned potential only chooses the next point. Each energy is then a single point from a fresh start, with its total moment held at a whole number. Where a closed shell on a slab had orbitals that polarise easily, or a narrow gap, a start with opposed moments was tried too, and a triplet if that won, if the gap was narrow or, in r²SCAN+rVV10, if one atom had filled and empty levels close together. A molecule with a small gap was tried at other total moments. Other methods began from r²SCAN+rVV10's moments, and on a slab kept an open shell's total. The lowest state is given, and that search can miss a lower one. The values in HSE06-D3(BJ), rev-vdW-DF2 and RPBE are such single points on r²SCAN+rVV10's structures, and not those methods' own minima or saddles. RPBE has no dispersion term, so can put a state that dispersion binds, as it does a large adsorbed molecule, far too high. Short launches in RPBE start each run, seed its spins, and print the charges of r²SCAN+rVV10's orbitals, which they then hold still. Their energies and forces, of which VASP can warn, aren't used.", "search": "Paths were searched with the potential PET-MAD (PET-MAD-S 1.6, learned from r²SCAN without spin), with D3(BJ) added. From 30 choices of reacting atoms it relaxed 209 poses with the bonds half made, tried to climb from 32 of them to saddles, and drove the bonds from 20 other starts, and found 44 paths, repeats included. The choices were of these sorts: at an OH bonded to two Al and one Zr, with that group's own hydrogen; at an OH bonded to two Al, with that group's own hydrogen; at an OH bonded to two Al and one Zr, with the proton of a neighbour, an OH bonded to two Al; at an OH bonded to two Al, with the proton of a neighbour, an OH bonded to two Al; at an OH bonded to two Al and one Zr, with the proton of a neighbour, an OH bonded to two Al and one Zr. A second learned potential made 192 further searches for saddles. 5 of the lowest paths were then tried in DFT. The record gives one that runs downhill from the gas if there is one, and otherwise the lowest, preferring those without side reactions. Each saddle has a negative curvature in DFT, and was followed down on both sides. A lower path, or another reaction altogether, may exist.", "zero_point_terms": "They are harmonic, from the vibrations of 16 atoms at and around the reacting bonds, with all the others held. Each is for r²SCAN+rVV10's own states, and needn't suit a method whose value is between others. None is given for a value whose free molecule isn't wholly among those atoms. DFT's are from central differences of 0.03 Å, which soften the turning of an X–H, so that a free H₂'s or HF's reads up to about 200i cm⁻¹. "}, "known_errors": ["This sort of step missed our check against measurements. Against 4 measured apparent activation energies, of silanes with silica's OH and of water with Al–CH₃, with zero-point terms added, r²SCAN+rVV10 was off by 0.27 eV on average (31% of their mean size), and too low in 2. On the same structures the error was 0.26 eV (30%) in HSE06-D3(BJ), 0.28 eV (33%) in rev-vdW-DF2, 0.48 eV (56%) in RPBE. Of 5 differences over 0.3 eV between those cases, r²SCAN+rVV10 had the right sign in 3, and was off by 0.45 eV (55%) on average. One reference was measured in supercritical CO₂, and one is our slope through two measured rates. No barrier of a metal precursor, or on a nitride, was checked. As a rough test of energies, one molecule's ligand exchanges in r²SCAN+rVV10 released this share of a whole cycle's measured heat, which includes the film's condensation: 72% for Al₂O₃. These checks, and any counts of repeated searches, are from calculations in our DFT code, another code. On our DFT code's structures for 81 cases, VASP's barriers and energies differed from that code's by a mean 0.016 eV in r²SCAN+rVV10 (1.4% of their mean size), by 0.009 eV or less in HSE06-D3(BJ) and RPBE (under 1%), and by 0.031 eV in rev-vdW-DF2 (3%). In the 38 quickest of 64 cases that were repeated whole, r²SCAN+rVV10's values differed by a median 0.013 eV (1%). But three of those searches ended with another path or site, and had values up to fourfold, or 1.5 eV, apart.", "In 97 random steps of this kind, searched with one potential, a second search with twice the tries found a path more than 0.1 eV lower, or one with no barrier, in 16, where barriers averaged 0.9 eV. Three slower ones hadn't ended, and neither search can find a mechanism that wasn't among its routes.", "In our DFT code, a finer k-mesh moved barriers and reaction energies by under 0.01 eV on average (under 1%), and by 0.17 eV at most.", "Energies are electronic ones, extrapolated to no smearing, with no zero-point, thermal or entropy terms and no spin–orbit coupling. They hold for this slab and coverage, and the slab's size wasn't varied for this case."], "doubts": ["Some of these results are doubtful; see the notes after them."], "reacting_bonds": {"site_and_mechanism": "at an OH bonded to two Al and one Zr, with the proton of a neighbour, an OH bonded to two Al", "bonds_to_form": ["H134–N157"], "bonds_to_break": ["O113–H134"], "pairs_that_the_search_drew_together": ["H140–O113"], "bonds_free_to_break_or_stay": ["Zr154–N157", "O121–H140"]}, "outcome": "One saddle was found on the path. The path's largest rise is from the path's end to the products apart.", "values": [{"quantity": "barrier", "definition": "The energy of the saddle less that of the surface before the step.", "eV": {"r²SCAN+rVV10": 0.04, "HSE06-D3(BJ)": 0.05, "rev-vdW-DF2": 0.01, "RPBE": 0.13}, "agreement": "The slab's 3 methods with dispersion span 0.04 eV.", "zero_point_term_to_add_eV": {"r²SCAN+rVV10": -0.09}}, {"quantity": "reverse barrier", "definition": "The energy of the saddle less that of the path's end.", "eV": {"r²SCAN+rVV10": 0.27, "HSE06-D3(BJ)": 0.28, "rev-vdW-DF2": 0.31, "RPBE": 0.37}, "agreement": "The slab's 3 methods with dispersion span 0.04 eV, or 15% of r²SCAN+rVV10's value.", "zero_point_term_to_add_eV": {"r²SCAN+rVV10": -0.11}}, {"quantity": "largest rise", "definition": "Each method's own largest rise from one state to a later one, between the reactants and the products, among the states that it calculated. In r²SCAN+rVV10 it's from the path's end to the products apart.", "eV": {"r²SCAN+rVV10": 0.99, "HSE06-D3(BJ)": 0.9, "rev-vdW-DF2": 0.93, "RPBE": 0.13}, "agreement": "The slab's 3 methods with dispersion span 0.09 eV, or 9% of r²SCAN+rVV10's value."}, {"quantity": "reaction energy", "definition": "The energy of the products apart less that of the surface before the step. It's negative where the step releases energy. The surface after was relaxed from this path's end, and may not be in its lowest form.", "eV": {"r²SCAN+rVV10": 0.75, "HSE06-D3(BJ)": 0.67, "rev-vdW-DF2": 0.64, "RPBE": -0.67}, "agreement": "The slab's 3 methods with dispersion agree on the sign, and span 0.11 eV, or 15% of r²SCAN+rVV10's value. RPBE, without dispersion, has the opposite sign to r²SCAN+rVV10."}, {"quantity": "reaction energy to the lowest product found", "definition": "The same equation's energy, to the lowest product of a separate search over sites and conformers, which a learned potential proposed and DFT relaxed. No path to that product was calculated. This case's series take this value. Its route or site, before it relaxed: at an OH bonded to two Al, with that group's own hydrogen. In it O133 is bonded to Al107, Al105 and Zr154; Zr154 is bonded to O114, O133, N157, N169 and O122.", "eV": {"r²SCAN+rVV10": 0.22, "HSE06-D3(BJ)": 0.12, "rev-vdW-DF2": 0.13, "RPBE": -1.06}, "agreement": "The slab's 3 methods with dispersion agree on the sign, and span 0.10 eV, or 45% of r²SCAN+rVV10's value. RPBE, without dispersion, has the opposite sign to r²SCAN+rVV10."}, {"quantity": "reaction energy before anything leaves", "definition": "The energy of the path's end less that of the surface before the step.", "eV": {"r²SCAN+rVV10": -0.24, "HSE06-D3(BJ)": -0.23, "rev-vdW-DF2": -0.3, "RPBE": -0.25}, "agreement": "The slab's 3 methods with dispersion agree on the sign, and span 0.07 eV, or 29% of r²SCAN+rVV10's value. RPBE, without dispersion, has the same sign as r²SCAN+rVV10.", "zero_point_term_to_add_eV": {"r²SCAN+rVV10": 0.02}}, {"quantity": "desorption energy of what leaves", "definition": "The energy of the products apart less that of the path's end. It includes the surface's relaxation afterwards, and no barrier to it was searched for.", "eV": {"r²SCAN+rVV10": 0.99, "HSE06-D3(BJ)": 0.9, "rev-vdW-DF2": 0.93, "RPBE": -0.42}, "agreement": "The slab's 3 methods with dispersion agree on the sign, and span 0.09 eV, or 9% of r²SCAN+rVV10's value. RPBE, without dispersion, has the opposite sign to r²SCAN+rVV10."}], "rate_constants": {"about": "log₁₀ of rates in s⁻¹ over one saddle at one site, by harmonic transition-state theory. Each takes its method's energies, and r²SCAN+rVV10's quantum vibrations of the atoms that the zero-point terms cover, with those under 50 cm⁻¹ raised to that. The spread is that of the methods with dispersion. It isn't the whole error, since tunnelling, other paths, anharmonic motion and the other atoms' entropy are left out. None is given where a barrier is too low for the theory, or from a molecule that the method binds by under 3kT. They haven't been checked against measurements, and aren't rates of growth or etching.", "tables": [{"of": "Backwards from the path's end over the saddle. The molecule can desorb instead, so this doesn't rank gases by how readily they react.", "rates": [{"celsius": 100, "log10_per_second": {"r²SCAN+rVV10": 10.5, "HSE06-D3(BJ)": 10.5, "rev-vdW-DF2": 10.1, "RPBE": null}, "spread_in_decades": 0.4}, {"celsius": 200, "log10_per_second": {"r²SCAN+rVV10": 11.1, "HSE06-D3(BJ)": 11.1, "rev-vdW-DF2": 10.7, "RPBE": null}, "spread_in_decades": 0.4}, {"celsius": 300, "log10_per_second": {"r²SCAN+rVV10": 11.4, "HSE06-D3(BJ)": 11.4, "rev-vdW-DF2": 11.1, "RPBE": null}, "spread_in_decades": 0.3}, {"celsius": 400, "log10_per_second": {"r²SCAN+rVV10": 11.7, "HSE06-D3(BJ)": 11.7, "rev-vdW-DF2": 11.5, "RPBE": null}, "spread_in_decades": 0.2}]}]}, "notes": ["HSE06-D3(BJ)'s exact exchange is on VASP's coarser grid (PRECFOCK = Fast). "], "states": {"about": "All of these are r²SCAN+rVV10's, unless a key names another method. An atom's number is its place in the cell, and a bonded neighbour is any atom within about 1.3 times the sum of the covalent radii, which at a saddle can be a mere contact. Energies count from the surface before the step, with any arriving gas far away. An imaginary wavenumber is from DFT's curvature along a direction that the optimiser's model gave, so its size is roughly a lower limit. Stiff vibrations are the harmonic ones above 1300 cm⁻¹, of the atoms around the reacting bonds alone. A slab's gap and edges are those of the whole thin slab at its k-points, surface states and underside included, so they aren't the material's own. Where a molecule has no bound empty level, its LUMO is a state of its box. The dipole is the whole cell's, and is positive where its positive end is on top. Bader's charges are from VASP's smooth valence density, in basins that critic2 found, and in tests lay up to 0.23 e from those of our DFT code (about 6% of Si's, and 10% of H's). ", "in_order": [{"state": "the surface before the step", "is": "a minimum", "energy_eV": 0.0, "lengths_Å": {"H134–N157": 4.89, "O113–H134": 0.96, "H140–O113": 1.86, "Zr154–N157": 2.14, "O121–H140": 0.97}, "stiff_vibrations_per_cm": [3542, 3773], "bonded_neighbours_Å": {"O113": "H134 0.96, Al109 1.85, Al99 2.02", "O121": "H140 0.97, Al107 1.89, Al100 1.99, Zr154 2.40", "H134": "O113 0.96", "H140": "O121 0.97", "Zr154": "O114 2.07, O121 2.40, O128 2.44, N169 2.09, N181 2.12, N157 2.14", "N157": "C158 1.45, C156 1.46, Zr154 2.14"}, "bader_charges_e": {"O113": -1.48, "O121": -1.49, "H134": 0.65, "H140": 0.66, "Zr154": 2.5, "N157": -1.3}, "gap_eV": {"r²SCAN+rVV10": 3.72, "HSE06-D3(BJ)": 4.26}, "band_edges_from_the_vacuum_eV": {"r²SCAN+rVV10": {"highest_filled": -4.56, "lowest_empty": -0.84}, "HSE06-D3(BJ)": {"highest_filled": -5.14, "lowest_empty": -0.87}}, "dipole_e_Å": 0.43}, {"state": "the path's start", "is": "a minimum", "energy_eV": 0.03, "lengths_Å": {"H134–N157": 1.64, "O113–H134": 1.04, "H140–O113": 1.78, "Zr154–N157": 2.27, "O121–H140": 0.98}}, {"state": "the saddle", "is": "a saddle", "energy_eV": 0.04, "lengths_Å": {"H134–N157": 1.49, "O113–H134": 1.1, "H140–O113": 1.77, "Zr154–N157": 2.3, "O121–H140": 0.98}, "angles_deg": {"O113–H134–N157": 167, "Zr154–N157–H134": 105}, "stiff_vibrations_per_cm": [1414, 1730, 3335], "bonded_neighbours_Å": {"O113": "H134 1.10, Al109 1.82, Al99 1.97", "O121": "H140 0.98, Al107 1.88, Al100 1.97, Zr154 2.34", "H134": "O113 1.10", "H140": "O121 0.98", "Zr154": "O114 2.05, O128 2.32, O121 2.34, N181 2.08, N169 2.11, N157 2.30", "N157": "C156 1.47, C158 1.47, Zr154 2.30"}, "bader_charges_e": {"O113": -1.52, "O121": -1.51, "H134": 0.6, "H140": 0.66, "Zr154": 2.53, "N157": -1.25}, "gap_eV": {"r²SCAN+rVV10": 3.78, "HSE06-D3(BJ)": 4.46}, "dipole_e_Å": 0.53}, {"state": "the path's end", "is": "a minimum", "energy_eV": -0.24, "lengths_Å": {"H134–N157": 1.06, "O113–H134": 1.65, "H140–O113": 1.69, "Zr154–N157": 2.42, "O121–H140": 1.01}, "stiff_vibrations_per_cm": [1402, 1585, 2682, 2908], "bonded_neighbours_Å": {"O113": "Al109 1.78, Al99 1.90", "O121": "H140 1.01, Al107 1.90, Al100 1.99, Zr154 2.31", "H134": "N157 1.06", "H140": "O121 1.01", "Zr154": "O114 1.99, O121 2.31, O128 2.32, N181 2.08, N169 2.11, N157 2.42", "N157": "H134 1.06, C158 1.48, C156 1.48, Zr154 2.42"}, "bader_charges_e": {"O113": -1.56, "O121": -1.51, "H134": 0.53, "H140": 0.66, "Zr154": 2.53, "N157": -1.25}, "gap_eV": {"r²SCAN+rVV10": 3.79, "HSE06-D3(BJ)": 4.47}, "dipole_e_Å": 0.86}, {"state": "the surface after the step", "is": "a minimum", "lengths_Å": {"H140–O113": 0.97, "O121–H140": 1.89}, "stiff_vibrations_per_cm": [3586], "bonded_neighbours_Å": {"O113": "H140 0.97, Al109 1.81, Al99 1.94", "O121": "Al107 1.85, Al100 1.99, Zr154 2.07", "H140": "O113 0.97", "Zr154": "O114 1.94, O121 2.07, O128 2.35, N181 2.08, N169 2.11"}, "bader_charges_e": {"O113": -1.5, "O121": -1.51, "H140": 0.64, "Zr154": 2.5}, "gap_eV": {"r²SCAN+rVV10": 3.32, "HSE06-D3(BJ)": 4.2}, "band_edges_from_the_vacuum_eV": {"r²SCAN+rVV10": {"highest_filled": -4.57, "lowest_empty": -1.24}, "HSE06-D3(BJ)": {"highest_filled": -5.17, "lowest_empty": -0.97}}, "dipole_e_Å": 0.59}, {"state": "the leaving gas", "is": "a molecule of C₃H₉N", "lengths_Å": {"H134–N157": 1.02}, "stiff_vibrations_per_cm": [1468, 3464], "bonded_neighbours_Å": {"H134": "N157 1.02", "N157": "H134 1.02, C158 1.45, C156 1.46"}, "bader_charges_e": {"H134": 0.38, "N157": -1.13}, "homo_lumo_gap_eV": {"r²SCAN+rVV10": 5.11, "HSE06-D3(BJ)": 5.58}}]}, "structures": {"about": "Positions in Å of the reacting groups and the atoms that hold them, with the vacuum along +z. The slab is periodic in its plane, so two bonded atoms may be printed a cell apart. The minima and saddles are r²SCAN+rVV10's.", "the path's start": "Al99 2.67 0.53 11.43; Al100 1.80 5.25 11.29; Al107 -0.89 4.67 11.70; Al109 3.59 3.12 11.70; O113 2.35 2.11 12.59; O114 1.60 6.58 12.64; O121 0.70 4.27 12.62; O128 3.25 4.66 12.63; H134 2.32 2.40 13.58; H140 1.09 3.37 12.55; Zr154 1.84 5.42 14.33; C155 3.35 1.30 15.86; C156 3.13 2.81 15.81; N157 2.02 3.25 14.96; C158 0.77 2.68 15.45; H159 4.23 1.06 16.47; H160 3.51 0.89 14.86; H161 2.49 0.79 16.31; H162 3.01 3.18 16.85; H163 4.05 3.28 15.44; H164 0.63 1.63 15.17; H165 -0.09 3.23 15.03; H166 0.68 2.74 16.55; N169 3.46 6.30 15.35; N181 0.37 6.07 15.63", "the saddle": "Al99 2.66 0.54 11.44; Al100 1.80 5.25 11.29; Al107 -0.89 4.67 11.70; Al109 3.58 3.10 11.71; O113 2.34 2.11 12.59; O114 1.60 6.58 12.65; O121 0.71 4.27 12.61; O128 3.26 4.66 12.63; H134 2.29 2.46 13.63; H140 1.10 3.37 12.53; Zr154 1.84 5.41 14.31; C155 3.34 1.25 15.83; C156 3.15 2.76 15.75; N157 2.03 3.19 14.91; C158 0.77 2.65 15.42; H159 4.22 1.00 16.43; H160 3.48 0.82 14.83; H161 2.48 0.75 16.29; H162 3.04 3.16 16.78; H163 4.07 3.21 15.36; H164 0.62 1.59 15.15; H165 -0.08 3.20 15.01; H166 0.71 2.72 16.52; N169 3.46 6.26 15.36; N181 0.38 6.04 15.64", "the path's end": "Al99 2.64 0.58 11.46; Al100 1.81 5.24 11.27; Al107 -0.88 4.66 11.71; Al109 3.54 3.07 11.74; O113 2.30 2.09 12.56; O114 1.59 6.61 12.63; O121 0.74 4.25 12.63; O128 3.24 4.66 12.66; H134 2.15 2.72 14.08; H140 1.17 3.35 12.54; Zr154 1.79 5.50 14.26; C155 3.28 1.28 15.94; C156 3.10 2.79 15.86; N157 1.97 3.21 15.01; C158 0.69 2.69 15.51; H159 4.17 1.04 16.54; H160 3.43 0.86 14.94; H161 2.43 0.78 16.41; H162 2.95 3.22 16.86; H163 4.00 3.24 15.45; H164 0.54 1.63 15.26; H165 -0.14 3.25 15.08; H166 0.64 2.80 16.60; N169 3.42 6.29 15.34; N181 0.33 6.09 15.63"}, "notes_on_the_results": {"doubts": ["This path's product lies 0.5 eV above the lowest that was found in r²SCAN+rVV10, so the rise to it is this path's alone, and the step's may be far lower."]}, "run_times": ["search for the lowest product with the learned potential PET-MAD and D3(BJ), 2 runs (190 to 203 atoms): 848 to 1,555 s each on 16 vCPUs (AMD EPYC, Intel Xeon).", "first guesses at the step's saddles with the learned potential PET-MAD and D3(BJ), 2 runs (190 to 203 atoms): 995 to 1,513 s each on 16 vCPUs (AMD EPYC).", "relaxations with a learned potential, and not DFT, 2 runs (177 to 190 atoms): 25 to 87 s each on one shared H100.", "checks of the proposed structures with the learned potential PET-MAD and D3(BJ), 3 runs (190 to 203 atoms): 188 to 362 s each on 8 vCPUs (AMD EPYC).", "r²SCAN+rVV10 relaxation in VASP, with the learned potential PET-MAD choosing the steps, 11 runs (154 to 190 atoms): 529 to 1,803 s each on 32 vCPUs (AMD EPYC, Intel Xeon).", "r²SCAN+rVV10 single point in VASP, after a rough start in RPBE, 14 runs (154 to 190 atoms): 354 to 1,324 s each on 32 vCPUs (AMD EPYC, Intel Xeon).", "r²SCAN+rVV10 relaxation of a molecule in VASP, with the learned potential PET-MAD choosing the steps, 3 runs (13 to 49 atoms): 149 to 4,454 s each on 8 vCPUs (AMD EPYC).", "r²SCAN+rVV10 single point of a molecule in VASP, after a rough start in RPBE, 3 runs (13 to 49 atoms): 135 to 6,164 s each on 8 vCPUs (AMD EPYC).", "search for the step's paths with the learned potential PET-MAD and D3(BJ) (190 atoms): 10,289 s on 16 vCPUs (AMD EPYC).", "searches for saddles and their ends with a learned potential, and not DFT, 3 runs (190 atoms): 15 to 438 s each on one shared H100.", "turning groups about their bonds, with no energies: 4 s on 4 vCPUs (AMD EPYC).", "r²SCAN+rVV10 search for saddles and their ends in VASP, with the learned potential PET-MAD choosing the steps (190 atoms): 7,337 s on 32 vCPUs (Intel Xeon).", "rev-vdW-DF2 single point in VASP, after a rough start in RPBE, 5 runs (177 to 190 atoms): 353 to 999 s each on 16 vCPUs (AMD EPYC, Intel Xeon).", "RPBE single point in VASP, after a rough start in RPBE, 5 runs (177 to 190 atoms): 560 to 925 s each on 16 vCPUs (AMD EPYC, Intel Xeon).", "HSE06-D3(BJ) single point in VASP, after a rough start in RPBE, 5 runs (177 to 190 atoms): 1,164 to 4,068 s each on 32 vCPUs (AMD EPYC, Intel Xeon).", "rev-vdW-DF2 single point of a molecule in VASP, after a rough start in RPBE (13 atoms): 79 s on 8 vCPUs (AMD EPYC).", "RPBE single point of a molecule in VASP, after a rough start in RPBE (13 atoms): 40 s on 8 vCPUs (AMD EPYC).", "HSE06-D3(BJ) single point of a molecule in VASP, after a rough start in RPBE (13 atoms): 65 s on 8 vCPUs (AMD EPYC).", "r²SCAN+rVV10 force constants by finite differences in VASP, 4 runs (177 to 190 atoms): 8,008 to 13,317 s each on 32 vCPUs (AMD EPYC, Intel Xeon).", "r²SCAN+rVV10 force constants by finite differences in VASP (13 atoms): 1,473 s on 8 vCPUs (AMD EPYC)."]}